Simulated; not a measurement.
{"formula": "Co9Ge4B2", "space_group": "I-42m", "property": "electric field gradients and quadrupole couplings", "method": {"name": "r²SCAN", "program": "dft", "known_error": "In our tests on 74 crystals, none a known magnet or with a U, 83 quadrupole couplings lay typically 10% from the measured ones, but small ones can be far off, and in four salts with nearly degenerate d orbitals Fe's Mössbauer splittings were mostly 1.6 to 3 times too large."}, "notes": ["The gradients are for atoms at rest. Vzz is the tensor's principal value of largest size. A coupling is the size of eQVzz/h, for the isotope's tabulated quadrupole moment Q (Stone, IAEA, INDC(NDS)-0833, 2021). A site's number counts its element's sites in the structure's order.", "The gradients are those of the magnetic state, whose order, uneven filling of the orbitals or slight distortion can give a site a gradient or an asymmetry that the structure's symmetry forbids. Where it makes a site's atoms differ, the largest is given. An NQR line leaves out the hyperfine field of that order, which would split it.", "The remaining notes are on the crystal's structure and ground state.", "r²SCAN puts the magnetic metals Cr, Fe and Co too low in energy beside many of their compounds, so one that has been made can seem unstable, most of all where that element is among its competing phases.", "r²SCAN can give a metal moments that are too large, or that the real one lacks, and can choose the wrong order."], "caution": "Some of these results are doubtful; see the notes after them.", "structure": {"cell": {"a": 8.666, "c": 4.269}, "sites": [["Co", "2a", 0, 0, 0], ["Co", "16j", 0.0756, 0.3006, 0.2422], ["Ge", "8i", 0.1539, 0.1539, 0.7013], ["B", "4c", 0, 0.5, 0]], "relaxed_in": "r²SCAN", "starting_structure": "a calculated one, made by putting other elements into a structure from the Materials Project or the Crystallography Open Database and relaxing it with the learned potential PET-OMat"}, "values": {"sites": {"Co1": {"Vzz_1e21_V_per_m2": -5.64, "asymmetry": 0.0, "isotope": "59Co", "quadrupole_coupling_size_MHz": 57.3, "highest_NQR_line_MHz": 12.3}, "Co2": {"Vzz_1e21_V_per_m2": 2.03, "asymmetry": 0.83, "isotope": "59Co", "quadrupole_coupling_size_MHz": 20.6, "highest_NQR_line_MHz": 4.09}, "Ge": {"Vzz_1e21_V_per_m2": 11.9, "asymmetry": 0.13, "isotope": "73Ge", "quadrupole_coupling_size_MHz": 56.2, "highest_NQR_line_MHz": 9.36}, "B": {"Vzz_1e21_V_per_m2": 0.76, "asymmetry": 0.48, "Vzz_axis": "along c (towards a neighbouring B)", "isotope": "11B", "quadrupole_coupling_size_MHz": 0.748, "highest_NQR_line_MHz": 0.388}}}, "ground_state": {"method": "r²SCAN", "program": "dft", "energy_above_hull_meV_per_atom": 25, "magnetic_order": "ferromagnetic"}, "notes_on_the_results": {"notes": ["By Löwdin's projections, B's p orbital along the axis of Vzz holds 0.80 electrons, and the two across it 0.99 each on average. These counts move charge from anions to cations, so they compare only between sites with like neighbours, and to about 0.03 electron. In our tests an imbalance of under 0.2 electron followed the gradient poorly.", "At Co1, Co2 and Ge, a coarser mesh of k-points may change the gradient by up to a quarter, or by 0.04 × 10²¹ V/m² where it is small.", "Where the asymmetry is near 1, Vzz's sign and axis say little."]}, "run_times": {"this_property": ["r²SCAN single point with electric field gradients, 2 runs (15 atoms, spin-polarised): 61 s (648 k-points) and 2.2 min (1,215 k-points) on 16 vCPUs (AMD EPYC).", "r²SCAN single point (15 atoms, 648 k-points, spin-polarised): 82 s on 16 vCPUs (AMD EPYC).", "Together these used 73 vCPU-minutes."]}}